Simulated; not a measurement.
{"material": "amorphous SiO₂/largely crystalline HfO₂ with an oxide layer of 75% Li and 25% Sr", "family": "dipole layers between amorphous silica and largely crystalline hafnia", "design": {"dopant": "Sr", "codopant": "Li", "share": 75}, "added_cations_1e14_per_cm2": {"Li": 5.44, "Sr": 1.81}, "method": "Learned potentials made this structure. NEP89 quenched the two films, and PET-MAD relaxed them, and then, with every mass set to 25 u, melted the middle of the stack at 5000 K, held it at 3200 K for 4.5 ps, cooled it to 1400 K in 9 ps and then to 100 K, and relaxed it. r²SCAN at 500 eV (PAW, Γ point, dipole correction) then relaxed it for up to 12 steps, towards 0.12 eV/Å. Atoms tagged 0 stayed where the potentials put them, and those tagged 2 moved as one body. The undoped stacks' and crystalline oxides' values were calculated beforehand in the DFT code, with the same PAW files. A threshold shift is the vacuum step of a blank, which is the same stack with a layer of HfO₂, less this stack's.", "check_against_measurements": "This method missed its check: for six elements, differences between mean shifts were 0.32 V off, where 0.25 was allowed and predicting no change gives 0.44. That supports a large change's direction, and not its size. The other quantities are unchecked. No measured shift was compared for Li. Measured with Sr alone, in other stacks: the most negative of five caps of unknown dose (Kirsch et al., Applied Physics Letters, 2008), whose shifts were 0.25 to 0.6 V in size (Sivasubramani et al., VLSI Symposium 2007).", "limits": "There is no silicon channel, gate metal or fixed charge, and the layer was put at the interface by hand. The potentials have no explicit long-range electrostatics. PET-MAD's energies favour large dipoles more than r²SCAN's do, so it probably exaggerates differences between layers. The slab's free faces can set its gap. The melt's height is fixed by an assumed volume for each oxide, which the added thickness mostly repeats.", "note": "This is one small glass. Its step scatters from glass to glass by 0.6 to 1.2 V, depending on the layer, so only the mean of many is a prediction. A state's shares are as the DFT code divides it among the atoms, and another division would give other shares.", "zero_of_the_shifts": "The blank only adds HfO₂ to HfO₂, which should shift nothing, yet its vacuum step lies 0.26 ± 0.05 V from that of the stack with no layer, for an unknown cause. So the zero of these shifts is unsure by about that much, and those from the blank were mostly more negative than the measured ones.", "threshold_shift_of_all_cells_V": {"mean": -1.035, "standard_error": 0.076, "cells": 128, "mean_from_the_stack_with_no_layer": -0.77}, "r2SCAN": {"vacuum_step_hafnia_less_silica_eV": -0.291, "slab_gap_eV": 4.221, "highest_filled_state_shares": {"O": 0.93, "Si": 0.03, "Hf": 0.0, "Li": 0.02, "Sr": 0.01}, "lowest_empty_state_shares": {"O": 0.39, "Si": 0.0, "Hf": 0.61, "Li": 0.0, "Sr": 0.0}, "threshold_shift_V": -1.411, "largest_force_left_eV_per_angstrom": 0.063, "dopants": {"Li": {"effective_coordination_number": 3.29, "oxygen_bond_angstrom": 1.97, "share_of_its_oxygens_on_Si": 0.65, "share_of_its_oxygens_on_Hf": 0.41}, "Sr": {"effective_coordination_number": 5.09, "oxygen_bond_angstrom": 2.523, "share_of_its_oxygens_on_Si": 0.64, "share_of_its_oxygens_on_Hf": 0.55}}, "Si_O_Si_bridges": 41, "oxygens_on_one_Si": 14, "O_O_bonds": 0}, "structure_from_the_learned_potentials": {"cell_angstrom": [10.5, 10.5, 28.0], "elements": "O O O O O Si Si Si Si O Si Si O O O O O O O O Si Si O O Si Si O O O O Si O O Si Si O O Si O O Si Si Si Si O Si O O O O O O Si Si O O O Si O O O O O Si O O O O O Si O O Hf O Hf Hf Hf Hf O O O O O O O O O O O Hf O O O O O O O O O O O O O O Hf Hf Hf O O O O O Hf Hf Hf O O O O O Hf Hf Hf Hf Hf Hf O Hf O Hf Hf O O O O O Hf Hf O O Hf O O O O O Li Li Sr Sr Li O Li O Li Li O", "tags": "0110100111100100111001010110001111000011111110111000011100000000001110012211112111212112212221211212122112122121212112121221222211221111212221121111111111111", "positions_angstrom": [[1.5, 6.109, 8.8], [8.186, 1.412, 12.099], [2.548, 1.114, 12.68], [9.453, 1.032, 5.474], [1.494, 6.361, 15.145], [4.208, 8.184, 6.479], [9.647, 2.476, 6.268], [0.414, 7.557, 11.782], [1.952, 2.022, 11.536], [3.782, 9.451, 10.689], [8.243, 4.537, 9.634], [3.072, 6.487, 8.667], [7.533, 4.379, 8.17], [6.653, 3.191, 18.892], [8.498, 3.562, 5.855], [2.8, 2.696, 7.793], [0.261, 2.169, 11.614], [9.33, 6.667, 14.839], [4.437, 7.827, 12.632], [9.347, 2.106, 7.832], [7.524, 4.675, 6.584], [1.768, 4.762, 15.017], [7.769, 8.031, 7.912], [6.547, 1.142, 16.601], [6.704, 9.218, 7.942], [0.038, 6.673, 9.095], [9.202, 6.677, 18.392], [3.265, 4.152, 5.708], [8.193, 6.123, 6.199], [9.105, 8.671, 5.672], [7.402, 1.135, 15.156], [2.524, 3.503, 11.408], [9.432, 0.58, 9.946], [6.596, 1.684, 12.309], [9.963, 10.041, 5.985], [0.976, 9.902, 5.466], [5.645, 8.907, 6.757], [2.952, 1.328, 8.657], [5.755, 0.644, 11.354], [2.054, 1.26, 10.004], [5.652, 7.047, 13.485], [3.472, 8.004, 11.344], [9.313, 1.851, 11.032], [6.861, 4.646, 12.231], [9.575, 5.454, 9.485], [2.338, 2.895, 6.236], [8.03, 4.57, 13.275], [3.552, 6.823, 10.213], [7.255, 5.181, 10.716], [3.351, 7.867, 7.832], [0.69, 3.065, 6.104], [9.98, 10.101, 7.607], [4.397, 5.188, 6.347], [5.031, 10.322, 10.145], [6.0, 9.247, 9.407], [5.043, 6.871, 14.974], [5.934, 4.643, 6.144], [2.359, 10.478, 6.081], [3.961, 5.355, 7.915], [3.424, 9.337, 5.659], [2.252, 0.192, 7.713], [2.692, 1.472, 5.486], [4.458, 0.77, 8.921], [8.807, 7.499, 6.805], [10.143, 7.243, 7.669], [4.354, 6.725, 5.732], [0.166, 7.91, 10.143], [8.719, 3.102, 10.205], [6.119, 3.179, 11.931], [9.003, 0.622, 8.389], [7.481, 0.161, 7.959], [1.979, 8.119, 12.005], [3.824, 4.884, 22.106], [4.974, 3.133, 22.53], [8.874, 8.551, 14.271], [8.093, 4.868, 18.298], [10.236, 3.041, 16.292], [2.541, 8.475, 18.448], [10.224, 3.143, 22.534], [4.088, 10.27, 15.551], [3.723, 10.349, 18.411], [9.004, 10.394, 18.092], [2.532, 3.141, 22.481], [6.619, 8.42, 16.862], [5.294, 4.884, 20.716], [8.686, 2.092, 15.424], [1.314, 8.4, 16.865], [5.293, 8.386, 20.714], [10.22, 10.142, 22.529], [0.074, 10.019, 16.806], [7.778, 10.14, 22.48], [7.82, 8.39, 20.522], [5.295, 1.388, 20.712], [1.229, 10.096, 18.828], [2.529, 10.138, 22.477], [1.005, 1.42, 16.771], [4.298, 5.356, 17.768], [2.573, 1.393, 20.522], [7.8, 10.158, 14.788], [2.571, 8.392, 20.517], [0.103, 9.674, 14.885], [4.971, 10.137, 22.527], [4.969, 6.635, 22.529], [9.214, 8.418, 16.612], [5.567, 6.601, 16.92], [1.159, 10.143, 21.004], [2.395, 1.442, 18.387], [7.822, 4.889, 20.525], [10.22, 6.639, 22.53], [0.429, 3.912, 14.537], [7.777, 6.643, 22.48], [4.138, 8.068, 17.374], [6.412, 3.137, 21.005], [7.698, 1.443, 18.414], [1.162, 3.143, 21.006], [6.564, 10.144, 18.883], [6.676, 6.67, 18.831], [7.824, 1.392, 20.524], [1.588, 4.341, 16.646], [7.781, 3.14, 22.481], [10.372, 6.719, 16.534], [3.822, 8.386, 22.103], [9.072, 8.39, 22.108], [7.995, 8.401, 18.33], [6.408, 6.636, 21.005], [9.075, 4.889, 22.109], [2.528, 6.642, 22.473], [3.827, 1.386, 22.105], [9.487, 4.876, 16.706], [2.596, 4.664, 18.369], [6.41, 10.138, 21.004], [0.043, 8.392, 20.718], [6.863, 5.036, 16.721], [3.66, 2.784, 17.775], [1.346, 3.112, 18.981], [1.705, 6.561, 18.776], [9.076, 1.392, 22.109], [5.181, 9.906, 17.096], [0.045, 1.395, 20.718], [2.573, 4.886, 20.52], [1.157, 6.64, 21.001], [5.598, 5.575, 12.716], [9.066, 2.888, 18.073], [0.043, 4.891, 20.716], [3.11, 4.268, 14.339], [0.354, 6.002, 12.022], [9.801, 5.243, 13.435], [0.772, 9.966, 9.675], [2.584, 8.548, 14.594], [3.718, 1.899, 14.546], [1.007, 4.499, 11.308], [7.08, 7.748, 13.48], [8.033, 5.161, 15.105], [6.33, 1.595, 13.938], [3.705, 4.479, 12.534], [5.308, 3.688, 17.654], [9.883, 8.488, 12.55]]}, "structure_after_r2SCAN": {"cell_angstrom": [10.5, 10.5, 28.0], "elements": "O O O O O Si Si Si Si O Si Si O O O O O O O O Si Si O O Si Si O O O O Si O O Si Si O O Si O O Si Si Si Si O Si O O O O O O Si Si O O O Si O O O O O Si O O O O O Si O O Hf O Hf Hf Hf Hf O O O O O O O O O O O Hf O O O O O O O O O O O O O O Hf Hf Hf O O O O O Hf Hf Hf O O O O O Hf Hf Hf Hf Hf Hf O Hf O Hf Hf O O O O O Hf Hf O O Hf O O O O O Li Li Sr Sr Li O Li O Li Li O", "tags": "0110100111100100111001010110001111000011111110111000011100000000001110012211112111212112212221211212122112122121212112121221222211221111212221121111111111111", "positions_angstrom": [[1.5, 6.109, 8.8], [8.104, 1.385, 12.068], [2.524, 1.144, 12.619], [9.453, 1.032, 5.474], [1.27, 6.153, 15.124], [4.208, 8.184, 6.479], [9.647, 2.476, 6.268], [0.294, 7.51, 11.735], [1.9, 2.026, 11.477], [3.694, 9.415, 10.629], [8.229, 4.526, 9.628], [3.072, 6.487, 8.667], [7.533, 4.379, 8.17], [6.347, 2.969, 18.726], [8.498, 3.562, 5.855], [2.8, 2.696, 7.793], [0.21, 2.143, 11.608], [9.146, 6.502, 14.736], [4.295, 7.788, 12.606], [9.347, 2.106, 7.832], [7.524, 4.675, 6.584], [1.513, 4.566, 14.875], [7.769, 8.031, 7.912], [6.279, 0.941, 16.447], [6.704, 9.218, 7.942], [0.028, 6.644, 9.08], [8.88, 6.484, 18.268], [3.265, 4.152, 5.708], [8.193, 6.123, 6.199], [9.105, 8.671, 5.672], [7.174, 0.947, 15.036], [2.42, 3.51, 11.245], [9.404, 0.57, 9.946], [6.503, 1.632, 12.233], [9.963, 10.041, 5.985], [0.976, 9.902, 5.466], [5.645, 8.907, 6.757], [2.952, 1.328, 8.657], [5.706, 0.541, 11.323], [2.01, 1.226, 9.969], [5.464, 6.897, 13.386], [3.359, 7.991, 11.318], [9.259, 1.83, 11.038], [6.702, 4.57, 12.117], [9.57, 5.418, 9.455], [2.338, 2.895, 6.236], [7.831, 4.464, 13.198], [3.519, 6.804, 10.21], [7.199, 5.175, 10.664], [3.351, 7.867, 7.832], [0.69, 3.065, 6.104], [9.98, 10.101, 7.607], [4.397, 5.188, 6.347], [4.974, 10.26, 10.116], [5.959, 9.201, 9.381], [4.829, 6.642, 14.843], [5.934, 4.643, 6.144], [2.359, 10.478, 6.081], [3.961, 5.355, 7.915], [3.424, 9.337, 5.659], [2.252, 0.192, 7.713], [2.692, 1.472, 5.486], [4.458, 0.77, 8.921], [8.807, 7.499, 6.805], [10.143, 7.243, 7.669], [4.354, 6.725, 5.732], [0.102, 7.892, 10.107], [8.696, 3.094, 10.207], [6.026, 3.096, 11.752], [9.003, 0.622, 8.389], [7.481, 0.161, 7.959], [1.854, 8.097, 11.959], [3.484, 4.647, 21.933], [4.634, 2.896, 22.358], [8.662, 8.383, 14.174], [7.816, 4.641, 18.153], [10.019, 2.849, 16.175], [2.258, 8.254, 18.282], [9.884, 2.906, 22.362], [3.858, 10.096, 15.407], [3.415, 10.091, 18.25], [8.696, 10.183, 17.978], [2.192, 2.904, 22.309], [6.342, 8.187, 16.7], [4.955, 4.647, 20.544], [8.492, 1.841, 15.326], [1.042, 8.235, 16.714], [4.954, 8.149, 20.542], [9.881, 9.905, 22.357], [-0.216, 9.842, 16.697], [7.439, 9.903, 22.307], [7.481, 8.153, 20.35], [4.955, 1.15, 20.539], [0.922, 9.872, 18.669], [2.19, 9.9, 22.304], [0.751, 1.2, 16.622], [4.015, 5.103, 17.621], [2.234, 1.156, 20.35], [7.514, 9.968, 14.621], [2.232, 8.154, 20.345], [-0.149, 9.519, 14.774], [4.632, 9.899, 22.354], [4.629, 6.397, 22.357], [8.945, 8.234, 16.493], [5.29, 6.354, 16.796], [0.82, 9.906, 20.832], [2.112, 1.211, 18.234], [7.483, 4.652, 20.352], [9.88, 6.402, 22.358], [0.149, 3.762, 14.392], [7.438, 6.406, 22.308], [3.84, 7.836, 17.184], [6.073, 2.9, 20.832], [7.403, 1.239, 18.258], [0.823, 2.906, 20.834], [6.241, 9.925, 18.709], [6.348, 6.448, 18.67], [7.484, 1.155, 20.351], [1.393, 4.016, 16.46], [7.442, 2.903, 22.309], [10.13, 6.542, 16.466], [3.482, 8.148, 21.93], [8.732, 8.152, 21.935], [7.69, 8.199, 18.181], [6.069, 6.399, 20.833], [8.736, 4.652, 21.936], [2.188, 6.404, 22.3], [3.488, 1.149, 21.933], [9.283, 4.678, 16.627], [2.3, 4.432, 18.205], [6.071, 9.901, 20.832], [-0.296, 8.154, 20.545], [6.623, 4.82, 16.558], [3.395, 2.522, 17.612], [1.04, 2.882, 18.797], [1.365, 6.314, 18.535], [8.736, 1.155, 21.936], [4.909, 9.664, 16.956], [-0.294, 1.158, 20.546], [2.233, 4.649, 20.348], [0.818, 6.403, 20.829], [5.393, 5.463, 12.551], [8.776, 2.674, 17.924], [-0.296, 4.653, 20.543], [2.856, 4.13, 14.162], [0.268, 5.953, 11.976], [9.603, 5.168, 13.333], [0.779, 9.966, 9.681], [2.387, 8.341, 14.554], [3.568, 1.816, 14.586], [0.85, 4.416, 11.272], [6.903, 7.556, 13.371], [7.844, 4.994, 15.006], [6.167, 1.544, 13.839], [3.55, 4.412, 12.43], [5.017, 3.456, 17.514], [9.696, 8.385, 12.463]]}, "run_times": ["melt and quench of 2 cells with the learned potential PET-MAD, 64 runs (157 atoms): 3,216 to 5,076 s each on 4 vCPUs (AMD EPYC).", "r²SCAN relaxation, 128 runs (157 atoms): 80 to 782 s each on 16 vCPUs (AMD EPYC, Intel Xeon).", "HSE06 single point, 4 runs (157 atoms): 375 to 654 s each on 16 vCPUs (AMD EPYC)."]}